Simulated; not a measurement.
{"material": "amorphous SiO₂/largely crystalline HfO₂ with an oxide layer of 75% Tc and 25% Zr", "family": "dipole layers between amorphous silica and largely crystalline hafnia", "design": {"dopant": "Tc", "codopant": "Zr", "share": 25}, "added_cations_1e14_per_cm2": {"Tc": 5.44, "Zr": 1.81}, "method": "Learned potentials made this structure. NEP89 quenched the two films, and PET-MAD relaxed them, and then, with every mass set to 25 u, melted the middle of the stack at 5000 K, held it at 3200 K for 4.5 ps, cooled it to 1400 K in 9 ps and then to 100 K, and relaxed it. r²SCAN at 500 eV (PAW, Γ point, dipole correction) then relaxed it for up to 12 steps, towards 0.12 eV/Å. Atoms tagged 0 stayed where the potentials put them, and those tagged 2 moved as one body. The undoped stacks' and crystalline oxides' values were calculated beforehand in the DFT code, with the same PAW files. A threshold shift is the vacuum step of a blank, which is the same stack with a layer of HfO₂, less this stack's. In trials with Tc alone, no chain of bonds joined the silica to the hafnia in 8 of 11 cells. The shift of such a cell is that of two separate faces with the oxide between them, and not of a bonded gate stack.", "check_against_measurements": "This method missed its check: for six elements, differences between mean shifts were 0.32 V off, where 0.25 was allowed and predicting no change gives 0.44. That supports a large change's direction, and not its size. The other quantities are unchecked. No measured shift was compared for Tc. No measured shift was compared for Zr.", "limits": "There is no silicon channel, gate metal or fixed charge, and the layer was put at the interface by hand. The potentials have no explicit long-range electrostatics. PET-MAD's energies favour large dipoles more than r²SCAN's do, so it probably exaggerates differences between layers. The slab's free faces can set its gap. The melt's height is fixed by an assumed volume for each oxide, which the added thickness mostly repeats.", "note": "This is one small glass. Its step scatters from glass to glass by 0.6 to 1.2 V, depending on the layer, so only the mean of many is a prediction. A state's shares are as the DFT code divides it among the atoms, and another division would give other shares.", "zero_of_the_shifts": "The blank only adds HfO₂ to HfO₂, which should shift nothing, yet its vacuum step lies 0.26 ± 0.05 V from that of the stack with no layer, for an unknown cause. So the zero of these shifts is unsure by about that much, and those from the blank were mostly more negative than the measured ones. This layer's mean shift is negative from the blank and positive from the stack with no layer, so the calculation doesn't show which way it moves a threshold.", "left_out_of_the_mean_because": "the gap was under 0.2 eV", "r2SCAN": {"vacuum_step_hafnia_less_silica_eV": -0.951, "slab_gap_eV": 0.03, "highest_filled_state_shares": {"O": 0.37, "Si": 0.0, "Hf": 0.04, "Tc": 0.59, "Zr": 0.0}, "lowest_empty_state_shares": {"O": 0.47, "Si": 0.01, "Hf": 0.01, "Tc": 0.51, "Zr": 0.01}, "threshold_shift_V": -0.955, "largest_force_left_eV_per_angstrom": 0.113, "dopants": {"Tc": {"effective_coordination_number": 4.1, "oxygen_bond_angstrom": 1.755, "share_of_its_oxygens_on_Si": 0.15, "share_of_its_oxygens_on_Hf": 0.48}, "Zr": {"effective_coordination_number": 4.49, "oxygen_bond_angstrom": 2.018, "share_of_its_oxygens_on_Si": 0.4, "share_of_its_oxygens_on_Hf": 0.4}}, "Si_O_Si_bridges": 42, "oxygens_on_one_Si": 12, "O_O_bonds": 1}, "structure_from_the_learned_potentials": {"cell_angstrom": [10.5, 10.5, 32.0], "elements": "O O O O O Si O Si O O O O Si O Si O Si O Si O O O O Si O Si Si Si O Si O O O Si O Si Si O Si Si O O Si O O Si O Si O O O O O O O Si Si O O O O Si O O O O O O Si O O Si O Hf O O O O Hf Hf O O Hf O O Hf O O Hf O Hf O O O O O Hf O Hf O O O O O O O Hf O O O Hf Hf Hf O O Hf O Hf Hf O O O Hf Hf Hf O O O O O O Hf Hf Hf O O Hf O O O O O O Hf O O O O Tc O O O O O O Tc O O O O O Tc O O O O Tc O O Zr O O Tc O Tc O Zr", "tags": "000101110101011001100000000101101110000000101101110011000101111110111101122221211211221121212222121122221221211221121212221111222112111211111212111111111111111111111111111111111", "positions_angstrom": [[1.98, 3.914, 8.142], [7.871, 2.614, 8.259], [5.545, 5.747, 6.763], [6.075, 1.803, 9.929], [4.013, 0.08, 6.183], [1.778, 4.077, 14.139], [5.746, 4.222, 10.924], [1.176, 5.94, 11.584], [9.98, 6.447, 5.382], [9.234, 1.19, 13.795], [4.756, 4.007, 8.531], [7.161, 0.803, 12.14], [0.583, 4.335, 8.871], [6.844, 9.684, 10.134], [2.871, 9.94, 12.491], [0.914, 9.46, 9.121], [7.845, 2.907, 6.644], [1.688, 5.069, 12.872], [1.92, 0.116, 9.711], [8.814, 4.104, 6.123], [8.344, 1.584, 5.809], [6.611, 7.559, 8.441], [1.002, 4.284, 5.728], [5.262, 9.753, 6.799], [1.362, 9.98, 6.607], [8.335, 0.04, 6.331], [10.143, 5.045, 6.222], [8.087, 0.182, 13.324], [5.351, 8.254, 6.176], [5.93, 5.086, 12.269], [6.862, 0.04, 14.507], [2.798, 0.661, 8.435], [10.357, 6.752, 12.048], [7.19, 0.734, 10.515], [5.326, 2.781, 15.92], [9.176, 7.733, 6.02], [5.084, 4.227, 6.962], [10.095, 8.07, 7.317], [2.203, 3.553, 6.553], [0.196, 9.522, 7.672], [6.27, 3.27, 6.394], [4.989, 9.603, 8.386], [4.894, 4.024, 14.838], [9.394, 0.018, 7.586], [8.738, 1.029, 10.131], [5.914, 3.399, 9.576], [2.123, 1.965, 6.248], [3.91, 7.299, 11.622], [2.442, 6.858, 11.109], [9.817, 2.77, 11.739], [6.756, 10.362, 6.671], [8.835, 9.25, 5.402], [3.63, 8.457, 12.757], [1.606, 10.27, 13.283], [10.26, 2.956, 9.044], [2.582, 0.539, 6.836], [6.294, 7.138, 6.893], [2.934, 10.1, 10.856], [7.734, 7.048, 6.212], [7.3, 5.917, 12.262], [1.01, 2.698, 13.79], [9.939, 2.586, 13.35], [9.19, 3.773, 14.161], [4.639, 6.069, 12.367], [0.937, 1.186, 10.411], [10.331, 5.324, 7.824], [7.406, 3.831, 8.927], [0.827, 5.012, 10.306], [10.036, 1.984, 10.328], [5.79, 4.012, 13.506], [3.7, 4.014, 6.145], [5.826, 8.652, 9.393], [8.83, 10.22, 22.673], [1.803, 7.415, 25.091], [5.3, 0.732, 26.618], [0.052, 1.045, 24.792], [5.299, 3.539, 26.556], [8.37, 4.365, 17.138], [8.803, 2.165, 25.086], [1.81, 1.12, 21.259], [7.925, 2.735, 20.122], [1.8, 0.732, 26.613], [3.535, 9.1, 22.528], [1.793, 10.189, 22.739], [5.304, 8.792, 26.564], [5.303, 7.416, 25.095], [1.856, 7.674, 23.0], [0.595, 1.013, 16.518], [3.553, 10.081, 26.19], [1.581, 4.793, 22.354], [0.054, 10.083, 26.188], [5.114, 2.471, 22.84], [3.552, 1.046, 24.798], [8.803, 5.98, 26.616], [5.298, 5.978, 26.618], [7.056, 8.824, 24.613], [5.349, 6.767, 21.058], [0.052, 6.298, 24.796], [9.454, 4.991, 15.668], [5.305, 7.697, 22.911], [1.801, 5.979, 26.611], [3.552, 6.299, 24.796], [1.799, 3.539, 26.551], [7.052, 6.3, 24.803], [3.367, 6.269, 17.074], [3.546, 3.569, 24.601], [0.05, 4.828, 26.18], [3.551, 0.029, 20.948], [0.052, 8.819, 24.61], [8.778, 7.672, 22.884], [3.441, 3.693, 22.499], [3.548, 4.829, 26.182], [5.301, 2.165, 25.089], [0.455, 3.431, 17.881], [5.299, 1.923, 18.862], [7.054, 10.082, 26.194], [3.202, 3.494, 17.677], [1.801, 2.164, 25.082], [7.797, 4.351, 19.096], [1.805, 8.79, 26.56], [8.801, 3.541, 26.555], [0.047, 3.57, 24.598], [8.687, 6.771, 20.948], [7.052, 9.278, 22.546], [5.139, 1.23, 21.281], [8.847, 6.605, 14.773], [7.05, 3.573, 24.603], [7.052, 1.05, 24.804], [8.804, 8.791, 26.568], [3.993, 5.384, 21.651], [0.174, 7.527, 21.076], [7.05, 4.83, 26.187], [8.876, 1.257, 21.138], [1.973, 6.479, 21.267], [3.647, 0.859, 16.974], [8.807, 0.733, 26.615], [0.046, 9.05, 22.49], [1.734, 2.391, 22.962], [9.082, 2.347, 22.89], [4.943, 6.871, 19.047], [4.63, 9.134, 15.414], [3.561, 8.823, 24.608], [1.74, 1.199, 19.056], [8.803, 7.418, 25.096], [3.397, 2.526, 20.905], [5.87, 4.711, 18.096], [0.182, 2.67, 21.014], [6.923, 5.536, 20.621], [10.451, 3.67, 22.571], [3.48, 7.824, 20.964], [0.876, 8.931, 18.32], [4.872, 7.861, 10.436], [0.065, 6.441, 17.169], [6.205, 8.278, 13.282], [0.068, 0.032, 20.947], [4.414, 2.262, 17.422], [5.214, 5.345, 15.656], [4.329, 0.231, 13.087], [8.64, 9.216, 13.012], [1.846, 5.706, 19.426], [9.463, 1.107, 18.752], [5.166, 6.189, 17.413], [6.997, 0.419, 21.061], [9.319, 5.403, 19.648], [1.064, 4.734, 15.487], [8.869, 7.962, 19.084], [0.418, 1.673, 18.038], [9.335, 8.945, 16.56], [7.019, 8.067, 20.953], [8.654, 7.216, 12.946], [6.267, 7.324, 16.879], [3.324, 3.782, 14.538], [10.033, 8.072, 17.799], [5.249, 10.27, 22.748], [5.387, 9.581, 14.004], [9.47, 5.011, 22.225], [1.77, 5.155, 17.623]]}, "structure_after_r2SCAN": {"cell_angstrom": [10.5, 10.5, 32.0], "elements": "O O O O O Si O Si O O O O Si O Si O Si O Si O O O O Si O Si Si Si O Si O O O Si O Si Si O Si Si O O Si O O Si O Si O O O O O O O Si Si O O O O Si O O O O O O Si O O Si O Hf O O O O Hf Hf O O Hf O O Hf O O Hf O Hf O O O O O Hf O Hf O O O O O O O Hf O O O Hf Hf Hf O O Hf O Hf Hf O O O Hf Hf Hf O O O O O O Hf Hf Hf O O Hf O O O O O O Hf O O O O Tc O O O O O O Tc O O O O O Tc O O O O Tc O O Zr O O Tc O Tc O Zr", "tags": "000101110101011001100000000101101110000000101101110011000101111110111101122221211211221121212222121122221221211221121212221111222112111211111212111111111111111111111111111111111", "positions_angstrom": [[1.98, 3.914, 8.142], [7.871, 2.614, 8.259], [5.545, 5.747, 6.763], [6.077, 1.821, 9.906], [4.013, 0.08, 6.183], [1.82, 4.194, 14.045], [5.776, 4.266, 10.887], [1.201, 6.035, 11.504], [9.98, 6.447, 5.382], [9.208, 1.318, 13.8], [4.756, 4.007, 8.531], [7.142, 0.882, 12.118], [0.583, 4.335, 8.871], [6.87, 9.713, 10.116], [2.885, 9.989, 12.479], [0.914, 9.46, 9.121], [7.845, 2.907, 6.644], [1.718, 5.158, 12.765], [1.919, 0.118, 9.709], [8.814, 4.104, 6.123], [8.344, 1.584, 5.809], [6.611, 7.559, 8.441], [1.002, 4.284, 5.728], [5.262, 9.753, 6.799], [1.362, 9.98, 6.607], [8.335, 0.04, 6.331], [10.143, 5.045, 6.222], [8.095, 0.287, 13.296], [5.351, 8.254, 6.176], [5.974, 5.172, 12.196], [6.864, 0.092, 14.465], [2.798, 0.661, 8.435], [10.385, 6.865, 11.933], [7.199, 0.768, 10.498], [5.372, 3.038, 15.863], [9.176, 7.733, 6.02], [5.084, 4.227, 6.962], [10.095, 8.07, 7.317], [2.203, 3.553, 6.553], [0.196, 9.522, 7.672], [6.27, 3.27, 6.394], [4.989, 9.603, 8.386], [4.924, 4.223, 14.734], [9.394, 0.018, 7.586], [8.754, 1.04, 10.138], [5.921, 3.415, 9.56], [2.123, 1.965, 6.248], [3.935, 7.357, 11.607], [2.469, 6.964, 11.056], [9.835, 2.814, 11.719], [6.756, 10.362, 6.671], [8.835, 9.25, 5.402], [3.69, 8.517, 12.753], [1.614, 10.296, 13.262], [10.26, 2.956, 9.044], [2.582, 0.539, 6.836], [6.294, 7.138, 6.893], [2.947, 10.109, 10.842], [7.734, 7.048, 6.212], [7.321, 6.033, 12.118], [1.044, 2.803, 13.742], [9.966, 2.685, 13.334], [9.251, 3.909, 14.109], [4.653, 6.114, 12.332], [0.945, 1.191, 10.413], [10.331, 5.324, 7.824], [7.402, 3.847, 8.894], [0.855, 5.062, 10.267], [10.048, 1.994, 10.333], [5.888, 4.13, 13.456], [3.7, 4.014, 6.145], [5.853, 8.676, 9.384], [8.85, 10.79, 22.44], [1.806, 8.012, 24.823], [5.304, 1.328, 26.351], [0.056, 1.642, 24.525], [5.302, 4.136, 26.289], [8.315, 4.668, 16.973], [8.807, 2.761, 24.818], [1.806, 1.691, 21.019], [7.851, 3.257, 19.988], [1.804, 1.329, 26.346], [3.542, 9.684, 22.254], [1.794, 10.776, 22.495], [5.307, 9.389, 26.297], [5.307, 8.013, 24.828], [1.865, 8.258, 22.71], [0.503, 1.515, 16.309], [3.557, 10.677, 25.923], [1.62, 5.384, 22.046], [0.057, 10.679, 25.921], [5.115, 3.063, 22.579], [3.555, 1.643, 24.531], [8.806, 6.576, 26.348], [5.301, 6.575, 26.351], [7.06, 9.421, 24.346], [5.365, 7.357, 20.784], [0.055, 6.895, 24.529], [9.503, 5.196, 15.567], [5.33, 8.273, 22.628], [1.804, 6.575, 26.344], [3.555, 6.896, 24.528], [1.802, 4.136, 26.284], [7.055, 6.896, 24.536], [3.412, 6.729, 16.83], [3.549, 4.165, 24.334], [0.053, 5.425, 25.913], [3.549, 0.605, 20.702], [0.055, 9.416, 24.343], [8.782, 8.248, 22.604], [3.442, 4.282, 22.223], [3.552, 5.426, 25.915], [5.304, 2.761, 24.822], [0.387, 3.937, 17.68], [5.291, 2.318, 18.753], [7.057, 10.679, 25.927], [3.192, 3.861, 17.496], [1.804, 2.76, 24.815], [7.772, 4.834, 18.923], [1.809, 9.387, 26.292], [8.804, 4.137, 26.287], [0.05, 4.167, 24.33], [8.704, 7.306, 20.673], [7.068, 9.833, 22.275], [5.162, 1.796, 21.05], [8.859, 6.754, 14.606], [7.054, 4.17, 24.336], [7.056, 1.646, 24.537], [8.807, 9.388, 26.3], [4.039, 5.953, 21.36], [0.177, 8.079, 20.784], [7.054, 5.426, 25.92], [8.888, 1.781, 20.908], [1.993, 7.054, 20.994], [3.606, 1.17, 16.864], [8.81, 1.33, 26.348], [0.058, 9.604, 22.22], [1.717, 2.987, 22.693], [9.1, 2.924, 22.636], [5.06, 7.452, 18.706], [4.623, 9.181, 15.337], [3.564, 9.419, 24.341], [1.703, 1.7, 18.801], [8.807, 8.015, 24.828], [3.388, 3.095, 20.644], [5.816, 5.134, 17.949], [0.176, 3.195, 20.717], [6.921, 6.095, 20.375], [10.451, 4.223, 22.29], [3.513, 8.4, 20.67], [0.929, 9.289, 17.974], [4.917, 7.906, 10.444], [0.093, 6.785, 16.886], [6.26, 8.338, 13.227], [0.081, 0.554, 20.686], [4.374, 2.572, 17.314], [5.169, 5.602, 15.476], [4.341, 0.295, 13.052], [8.674, 9.352, 12.916], [1.857, 6.224, 19.162], [9.408, 1.642, 18.556], [5.223, 6.599, 17.161], [7.013, 0.933, 20.822], [9.311, 5.901, 19.401], [1.134, 4.94, 15.343], [8.89, 8.4, 18.666], [0.361, 2.185, 17.829], [9.441, 9.294, 16.13], [7.062, 8.627, 20.657], [8.669, 7.352, 12.793], [6.444, 7.554, 16.527], [3.376, 3.896, 14.404], [10.084, 8.459, 17.422], [5.256, 10.836, 22.502], [5.406, 9.626, 13.938], [9.52, 5.602, 21.994], [1.859, 5.592, 17.396]]}, "run_times": ["melt and quench of 2 cells with the learned potential PET-MAD, 64 runs (177 atoms): 2,389 to 5,946 s each on 4 vCPUs (AMD EPYC, Intel Xeon).", "r²SCAN relaxation, 128 runs (177 atoms): 175 to 1,146 s each on 16 vCPUs (AMD EPYC, Intel Xeon).", "HSE06 single point, 2 runs (177 atoms): 829 to 1,433 s each on 16 vCPUs (AMD EPYC, Intel Xeon)."]}